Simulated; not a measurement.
{"formula": "Ti3O5(OH)2", "space_group": "C2/m", "property": "Seebeck coefficient against doping and temperature", "of": {"carriers": "holes"}, "method": {"name": "Boltzmann equation at a constant relaxation time, on HSE06's bands with spin–orbit coupling, as our own script fitted them to its levels and r²SCAN's", "program": "The DFT code and BoltzTraP2 26.3.1", "known_error": "In our only tests with gaps over 1 eV in r²SCAN, on three oxides and TiCoSb, whose gaps reach 2.2 eV, it fell short of all 14 measured coefficients, typically by a third. Our checks add no k-points between the lines that a note describes, so a value can occasionally be off by several times what they show, above all where many bands cross near an edge, as in a supercell."}, "notes": ["Each mass is that of one parabolic band with as many holes and the same conductivity or Seebeck coefficient.", "The values without an axis are for grains of all orientations side by side. In so low a symmetry the axes are the conductivity's principal ones, which are found anew at each doping and temperature.", "While one sign of carrier conducts, the coefficient depends on how the relaxation time changes with energy, and not on its length. The second set of values has scattering in proportion to the density of states, which in doped crystals missed measurements by more, nearly always falling short, and sometimes had the wrong sign.", "Doping only moves the Fermi level in the static crystal's bands, which is crude at 10²¹ per cm³. Phonon drag and polarons are left out, and whether the crystal can be so doped or so heated isn't calculated.", "The remaining notes are on the crystal's structure and ground state.", "In a wide-gap oxide of Ti, V, Nb, Ta, Mo or W, the gap in r²SCAN+rVV10 is typically 0 to 15% below the measured edge of absorption, by our tests."], "caution": "Some of these results are doubtful; see the notes after them.", "values": {"net_doping_per_cm3": [1e+18, 1e+19, 1e+20, 1e+21], "seebeck_coefficient_microvolt_per_K": {"300 K": [786, 588, 390, 193], "600 K": [836, 638, 439, 240], "900 K": [868, 670, 472, 273]}, "seebeck_coefficient_with_scattering_by_density_of_states_microvolt_per_K": {"300 K": [755, 557, 360, 173], "600 K": [857, 659, 461, 268], "900 K": [904, 706, 507, 311]}, "seebeck_coefficient_by_axis_microvolt_per_K": {"best conducting": {"300 K": [784, 585, 387, 191], "600 K": [842, 644, 446, 248], "900 K": [880, 682, 483, 286]}, "second": {"300 K": [null, null, null, null], "600 K": [null, null, null, null], "900 K": [null, null, null, null]}, "third": {"300 K": [785, 587, 389, 192], "600 K": [832, 634, 435, 235], "900 K": [864, 665, 467, 268]}}, "conductivity_over_relaxation_time_1e18_per_ohm_m_s": {"300 K": [0.0026, 0.026, 0.25, 2.3], "600 K": [0.0015, 0.015, 0.15, 1.4], "900 K": [0.0011, 0.011, 0.11, 1.1]}, "conductivity_over_relaxation_time_by_axis_1e18_per_ohm_m_s": {"best conducting": {"300 K": [0.003, 0.029, 0.29, 2.6], "600 K": [0.0017, 0.017, 0.17, 1.6], "900 K": [0.0014, 0.014, 0.14, 1.3]}, "second": {"300 K": [null, null, null, null], "600 K": [null, null, null, null], "900 K": [null, null, null, null]}, "third": {"300 K": [0.0019, 0.019, 0.19, 1.7], "600 K": [0.0011, 0.011, 0.11, 1.0], "900 K": [0.00081, 0.008, 0.08, 0.76]}}, "fermi_level_below_the_valence_band_top_eV": {"300 K": [-0.19, -0.13, -0.07, -0.01], "600 K": [-0.43, -0.31, -0.19, -0.07], "900 K": [-0.68, -0.5, -0.32, -0.13]}, "conductivity_mass_in_electron_masses": {"300 K": [11, 11, 11, 13], "600 K": [19, 19, 19, 20], "900 K": [25, 25, 25, 26]}, "seebeck_mass_in_electron_masses": {"300 K": [9.6, 9.6, 9.6, 9.0], "600 K": [7.1, 7.1, 7.1, 6.7], "900 K": [6.1, 6.1, 6.1, 5.9]}, "highest_power_factor_over_relaxation_time_1e10_W_per_m_K2_s": {"300 K": 8.4, "600 K": 7.9, "900 K": 8.0}, "doping_at_that_power_factor_per_cm3": {"300 K": 1e+21, "600 K": 1e+21, "900 K": 1e+21}, "seebeck_coefficient_at_that_power_factor_microvolt_per_K": {"300 K": 193, "600 K": 240, "900 K": 273}, "gap_of_these_bands_eV": 4.78}, "structure": {"cell": {"a": 15.793, "b": 3.724, "c": 9.412, "beta": 98.29}, "sites": [["Ti", "4i", 0.1229, 0, 0.349], ["Ti", "4i", 0.1736, 0, 0.0172], ["Ti", "4i", 0.2286, 0, 0.7162], ["O", "4i", 0.0131, 0, 0.3581], ["O", "4i", 0.0779, 0, 0.1165], ["O", "4i", 0.133, 0, 0.8322], ["O", "4i", 0.1695, 0, 0.545], ["O", "4i", 0.2393, 0, 0.244], ["O", "4i", 0.2936, 0, 0.9545], ["O", "4i", 0.3467, 0, 0.6699], ["H", "4i", 0.0163, 0, 0.104], ["H", "4i", 0.044, 0, 0.6983]], "relaxed_in": "r²SCAN+rVV10", "starting_structure": "a calculated one from the Materials Project"}, "ground_state": {"method": "r²SCAN+rVV10", "program": "dft", "energy_above_hull_meV_per_atom": 89, "magnetic_order": "none"}, "notes_on_the_results": {"notes": ["The holes are so heavy that they may hop rather than move in bands, which the calculation assumes.", "The bands are r²SCAN's, corrected by a fit to HSE06's own levels at 36 k-points. Near the edges the fit misses a point that is left out of it by about 3 meV, on average.", "The bands have a gap of 4.78 eV, against a gap of 3.55 eV in r²SCAN with spin–orbit coupling.", "Within 0.3 eV of their top, the valence bands have maxima at a point near k = (0.29, 0.16, 0.27) (2 valleys), at a point near k = (1, 0.33, 0) (2 valleys, 0.04 eV lower) and at a point near k = (0.16, 0.34, −0.17) (2 valleys, 0.17 eV lower). Here k is in the reciprocal axes of the conventional cell. Valleys with a barrier of under 15 meV between them count as one. Where two bands cross, the interpolation can make the crossing look like a valley.", "The sums count the calculated bands' states within 1.2 eV of the band edges, with BoltzTraP2's limit on the Fermi function's argument (fd._FD_XMAX) set to 60. For the second set, our script finds the mean squared velocity at each energy in bins of 0.005 meV, on up to eight randomly shifted k-meshes.", "BoltzTraP2 interpolated the bands from 315 k-points that symmetry leaves distinct, and misses further points near the edges by about 2 meV. The crystal's lattice planes lie up to 9.3 Å apart, so each k-point near a band edge was put on a line of 12 across the zone, at right angles to those planes. As a check, the sums were repeated with lines of half as many, and with a Fourier series that is smoother from one line to the next, each time with other random shifts. That changes the given tables of Seebeck coefficients and conductivities by 4% or less, with a coefficient's size taken as at least 86 μV/K and at most 500. Any that it changes by over 5%, or doesn't give, is null, as is an axis's coefficient wherever its conductivity is. So is any mass or power factor that rests on one, or itself changes by over 10%, or whose best doping isn't settled.", "The highest power factor is sought among the dopings of 10¹⁷ to 10²¹ per cm³ that give the coefficient the carriers' own sign, and leave the Fermi level within 0.5 eV of the gap. At 300, 600 and 900 K it is still rising at one of those limits.", "The remaining notes are on the crystal's structure and ground state.", "Another structure of this formula, one from the Materials Project in space group Cm, lies 38 meV per atom below the crystal."]}, "run_times": {"this_property": ["r²SCAN single point (24 atoms, 36 k-points): 11 s on 4 vCPUs (AMD EPYC).", "r²SCAN single point (24 atoms, 144 k-points): 12 s on 16 vCPUs (AMD EPYC).", "r²SCAN single point with band energies, 2 runs (24 atoms, 36 k-points): 9 s (bands at 46 k-points) and 11 s (bands at 89 k-points) on 16 vCPUs (AMD EPYC).", "r²SCAN single point with band energies (24 atoms, 36 k-points, bands at 15 k-points): 11 s on 4 vCPUs (AMD EPYC).", "r²SCAN+SOC single point with band energies, 5 runs (24 atoms, 36 k-points): from 11 s (bands at 6 k-points) to 47 s (bands at 50 k-points) on 16 vCPUs, summing to 2.9 min.", "Gaussian-process model of a hybrid's correction to the bands, 3 runs: 1 to 2 s each on 4 vCPUs (AMD EPYC), summing to 4 s.", "HSE06+SOC single point with band energies, 3 runs (24 atoms, 15 k-points, light settings): from 59 s to 2.8 min (both of those: bands at 9 k-points) on 16 vCPUs, summing to 5.0 min.", "r²SCAN+SOC single point with band energies, 3 runs (24 atoms, 36 k-points, bands at 70 k-points): 84 s to 1.9 min each on 16 vCPUs (Intel Xeon), summing to 4.7 min.", "BoltzTraP2, band interpolation and Boltzmann transport, 3 runs (24 atoms, 23 bands): from 26 s to 32 s (both of those: 315 irreducible k-points) on 4 vCPUs (AMD EPYC), summing to 89 s.", "BoltzTraP2, band interpolation and search for valleys (24 atoms, 23 bands, 111 irreducible k-points): 3 s on 4 vCPUs (AMD EPYC).", "Together these used 3.6 vCPU-hours."]}}